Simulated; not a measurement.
{"material": "amorphous In₁₁Ag₇Se₅₂Te₃₀", "nominal_atomic_percent": {"Ag": 7.0, "In": 11.0, "Se": 52.0, "Te": 30.0}, "how_its_cells_were_made": "The learned potential PET-MAD-S 1.6 cooled 6 melts of about 100 atoms (starting temperature 900 to 1000 K) at 6.7 to 7.5 K/ps, under 1 GPa and with its pressure corrected to DFT's, to 45% of their starting temperature, and then to 300 K in a few ps. VASP, in r²SCAN+rVV10 without spin, then relaxed each glass's atoms and volume at 0 K. The melts were cooled under a load, which was chosen to bring six trial glasses near their measured densities. So fast a quench leaves more disorder than a real glass has, and the composition may really crystallise or unmix.", "cell": "Number 4 of 6. One cell's values scatter about the glass's.", "atoms_in_the_cell": {"Ag": 7, "In": 11, "Se": 52, "Te": 30}, "structure": {"method": "A learned potential's quench, last relaxed in r²SCAN+rVV10 by our DFT code.", "cubic_cell_side_angstrom": 14.448, "positions_angstrom": {"Ag": [[5.8, 5.16, 0.03], [7.39, 2.35, 6.92], [10.88, 1.26, 10.01], [6.54, 3.11, 12.41], [11.41, 9.03, 10.83], [12.54, 4.23, 4.42], [1.39, 10.22, 2.86]], "In": [[11.81, 1.99, 13.96], [14.02, 3.76, 8.88], [14.32, 0.99, 11.56], [12.24, 7.04, 13.83], [6.07, 5.18, 4.98], [8.45, 9.13, 8.67], [6.69, 6.86, 11.42], [4.95, 12.25, 0.72], [11.69, 6.98, 7.13], [0.77, 0.65, 1.22], [4.06, 3.2, 7.54]], "Se": [[4.59, 6.74, 6.49], [2.33, 2.08, 2.78], [13.09, 11.97, 1.46], [11.71, 4.95, 0.86], [3.08, 2.03, 12.57], [1.45, 5.48, 9.39], [5.34, 2.71, 5.35], [7.45, 11.39, 11.55], [6.24, 8.16, 13.93], [12.84, 6.74, 11.2], [12.73, 1.22, 1.83], [6.36, 9.16, 10.25], [9.05, 5.83, 12.02], [3.31, 8.9, 1.58], [0.96, 12.44, 1.42], [4.8, 5.58, 8.59], [0.76, 6.67, 5.49], [12.37, 12.35, 3.65], [1.61, 3.29, 6.72], [7.04, 9.62, 2.96], [8.67, 12.91, 1.65], [4.8, 14.23, 7.6], [9.63, 1.56, 5.94], [13.09, 1.29, 5.7], [12.69, 8.46, 3.31], [10.06, 7.17, 9.16], [3.0, 8.76, 8.73], [5.71, 6.14, 2.57], [3.72, 3.68, 1.66], [14.23, 8.66, 14.29], [7.17, 5.7, 8.84], [10.02, 8.38, 13.33], [0.48, 1.31, 9.08], [1.75, 0.13, 13.21], [9.98, 3.5, 8.87], [5.4, 0.34, 0.65], [1.77, 4.63, 4.8], [11.1, 10.72, 6.87], [8.1, 13.77, 12.25], [4.26, 1.33, 9.34], [2.36, 5.13, 0.39], [13.86, 3.27, 12.79], [4.15, 11.79, 3.15], [0.96, 6.26, 1.92], [2.2, 12.55, 9.71], [8.54, 5.19, 5.85], [12.36, 4.46, 6.98], [0.51, 0.14, 4.66], [7.63, 9.93, 6.37], [7.73, 7.41, 2.7], [4.03, 11.41, 12.91], [7.13, 12.04, 7.22]], "Te": [[4.6, 5.09, 11.98], [13.89, 4.09, 2.08], [10.79, 10.74, 14.1], [3.46, 10.35, 6.86], [5.16, 14.04, 3.86], [12.86, 10.64, 8.71], [8.35, 0.08, 9.81], [2.48, 8.43, 4.78], [11.84, 3.78, 10.88], [9.07, 1.87, 3.47], [10.66, 7.84, 4.63], [8.93, 2.25, 14.03], [13.19, 10.48, 12.77], [14.06, 8.31, 7.88], [12.54, 0.0, 7.81], [13.81, 10.51, 4.75], [3.83, 8.94, 13.57], [7.54, 2.85, 9.65], [7.77, 13.11, 4.0], [1.65, 10.22, 10.45], [1.25, 12.7, 6.09], [8.66, 4.98, 14.38], [10.28, 13.33, 6.42], [11.9, 14.16, 12.03], [7.46, 10.7, 0.64], [4.89, 12.06, 8.97], [9.79, 4.63, 3.67], [9.66, 11.2, 10.2], [0.93, 6.65, 11.61], [5.29, 0.61, 12.53]]}}, "density": {"method": "The volume that VASP's r²SCAN+rVV10 gave after the learned potential's quench.", "known_error": "It was about 4% under the measured density in 32 chalcogenide glasses and films.", "g_per_cm3": 5.48}, "thermal_conductivity": {"method": "Calculated by the harmonic theory of Allen and Feldman, in r²SCAN+rVV10 without spin, by our plane-wave PAW DFT code. That relaxed the cell's atoms again at its volume, to 0.003 eV/Å, and found its force constants by perturbation theory, at 420 eV and Γ. They were interpolated to 4×4×4 wavevectors. The long-ranged forces of the Born charges are left out in this cell, where the filled and empty levels at that k-point, which may be a defect's, lie within 0.5 eV, and the levels there are smeared by 0.05 eV. A mode's diffusivity sums its couplings to the others by the heat flux, and we gave that sum's delta function a Gaussian's standard deviation of 0.31 meV, which is four spacings of the lower half of the modes. The modes have Bose–Einstein statistics, and the structure is frozen at every temperature. Anharmonicity, the long free paths of sound waves, any electrons' heat and a film's interfaces are left out.", "known_error": "It usually reads low, and it failed its check on changes. For about 35 chalcogenide glasses and films at room temperature, it gave a median of about 0.75 of the measured value, and 0.6 to 1.15 for eight in ten. Most bulk selenides read about 0.7, as did Ge₂Sb₂Te₅, the best-measured film, while one laboratory's films and two Te-rich glasses mostly read high. It followed the changes among bulk Ge–Ga–Se glasses, but among like tellurides it did worse than assuming none. Other temperatures are unchecked, and many such glasses soften or crystallise below 600 K.", "at_300_k_w_per_m_k": 0.151, "along_x_y_and_z_at_300_k_w_per_m_k": [0.139, 0.165, 0.148], "by_temperature_w_per_m_k": {"100 K": 0.141, "150 K": 0.147, "200 K": 0.149, "250 K": 0.15, "300 K": 0.151, "400 K": 0.151, "500 K": 0.151, "600 K": 0.152}}, "run_times": ["r²SCAN+rVV10 relaxation, perturbation theory and Allen–Feldman sums in our DFT code (100 atoms): 3,989 s on 16 vCPUs (AMD EPYC)."]}